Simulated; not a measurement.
{"formula": "Ba2BiSbO6", "space_group": "Pn-3", "property": "elastic stiffness", "method": {"name": "r²SCAN, from the stresses under small strains with the atoms relaxed, at 0 K", "program": "dft", "known_error": "In our tests of r²SCAN on semiconductors and insulators without moments, the bulk modulus was typically 6% from the measured one (167 crystals), and the shear modulus 4%, mostly too high (57)."}, "notes": ["The values leave out spin–orbit coupling.", "The remaining notes are on the crystal's structure and ground state.", "With spin–orbit coupling a gap in r²SCAN is usually too narrow, so it needn't be nearer the real one than the gap without."], "caution": "Some of these results are doubtful; see the notes after them.", "values": {"bulk_modulus_GPa": null, "shear_modulus_GPa": null, "young_modulus_GPa": null, "poisson_ratio": null, "elastically_stable": null, "elastic_constants_GPa": null, "density_g_per_cm3": 7.39}, "structure": {"origin_choice": 2, "cell": {"a": 8.575}, "sites": [["Ba", "2a", 0.25, 0.25, 0.25], ["Ba", "6d", 0.25, 0.75, 0.75], ["Bi", "4b", 0, 0, 0], ["Sb", "4c", 0.5, 0.5, 0.5], ["O", "24h", 0.0142, 0.5153, 0.7682]], "relaxed_in": "r²SCAN", "starting_structure": "a calculated one from the Materials Project"}, "ground_state": {"method": "r²SCAN", "program": "dft", "energy_above_hull_meV_per_atom": 6, "magnetic_order": "none"}, "notes_on_the_results": {"notes": ["A strain of about 1% moves atoms by up to 0.49 Å, and that cell ends about 4 meV per atom below the relaxed crystal. So the crystal is unstable, or only a small barrier keeps it from a lower structure, and there are no reliable elastic constants. Atoms of the site O move furthest, one of them roughly along c, under the strain ε₂ = +1%, ε₅ = −1.5%.", "A linear fit to the stresses all the same gives, in GPa, C₁₁ = 260, C₁₂ = 84.3, C₄₄ = 54.9 (atoms relaxed under strains of about 1%). Hill's mean of those gives a bulk modulus of 143 GPa and a shear modulus of 66.3 GPa. These numbers may be far off, and don't count as results.", "That fit includes the lower structure's stress, so its numbers aren't this crystal's.", "The remaining notes are on the crystal's structure and ground state.", "The crystal lies 6 meV per atom above another structure of this formula, a measured one (COD 2100574) in space group R-3.", "The ground state's band edges weren't searched for again with spin–orbit coupling, so its gap with that may be too wide.", "Without spin–orbit coupling, a wide gap in r²SCAN of an oxide of Bi is typically within about 10% of the measured edge of absorption."]}, "run_times": {"this_property": ["r²SCAN relaxation in a fixed cell for the elastic constants, 2 runs (40 atoms, 32 k-points, 7 steps): 36 to 90 s each on 16 vCPUs."]}}